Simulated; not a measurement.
{"formula": "CeRhGe", "space_group": "Pnma", "property": "plasma frequency and Fermi velocity", "method": {"name": "r²SCAN", "program": "The DFT code and BoltzTraP2 26.3.1", "known_error": "In our tests on 28 metals, its plasma frequencies missed the measured ones by 13% in the median and were mostly too high, most of all in the magnets Fe and FeSn, at 1.7 and 2.6 times the measured."}, "notes": ["BoltzTraP2 interpolated the bands from 2634 irreducible k-points. The sums over the Fermi surface are at 300 K, without spin–orbit coupling. The plasma frequency is Drude's, unscreened. All electrons are taken to have one mean free path λ, which isn't calculated. Correlations that make electrons heavier are left out.", "These are the figures of the magnetic order that is given, and can change much with that order.", "Where Ce's 4f states lie at the Fermi level, their correlation can make the real velocity and plasma frequency far lower.", "The remaining notes are on the crystal's structure and ground state.", "A real form can lie above another if it is made at high pressure or temperature. DFT can also misrank two forms, as r²SCAN puts rutile above anatase, and hcp Co above bcc.", "r²SCAN leaves the 4f electron of trivalent Ce at the Fermi level, which can make an insulator a metal. A partly filled 4f shell has several states in r²SCAN, and a calculation can end in one that is up to 0.1 eV per atom above the lowest.", "r²SCAN can give a metal moments that are too large, or that the real one lacks, and can choose the wrong order."], "caution": "The crystal's structure or ground state is in some doubt; see the notes after the results.", "values": {"plasma_frequency_eV": 2.34, "rms_fermi_velocity_1e5_m_per_s": 1.81, "resistivity_times_mean_free_path_1e-16_ohm_m2": 22.5, "lowest_plasma_frequency_eV": 2.19, "highest_plasma_frequency_eV": 2.52, "resistivity_times_mean_free_path_along_best_axis_1e-16_ohm_m2": 21.3, "resistivity_times_mean_free_path_along_worst_axis_1e-16_ohm_m2": 23.5, "spin_polarisation_of_current_percent": -56}, "structure": {"cell": {"a": 7.13, "b": 4.521, "c": 7.356}, "sites": [["Ce", "4c", 0.024, 0.25, 0.1977], ["Rh", "4c", 0.2922, 0.25, 0.919], ["Ge", "4c", 0.1771, 0.25, 0.5872]], "relaxed_in": "r²SCAN", "starting_structure": "a calculated one from the Materials Project"}, "ground_state": {"method": "r²SCAN", "program": "dft", "energy_above_hull_meV_per_atom": 22, "magnetic_order": "ferromagnetic", "kind_of_order_is_decided_in_this_method": false}, "notes_on_the_results": {"notes": ["The plasma frequency is 2.52 eV along b, 2.31 along a and 2.19 along c, with a root mean square of 2.34.", "The resistivity times λ is 21.3 × 10⁻¹⁶ Ω m² along b, 22.9 along a and 23.5 along c, with a harmonic mean of 22.5.", "The mean plasma frequency is 1.10 eV for the majority spin and 2.07 eV for the minority spin, which add in squares. In these sums the two spins have 1.03 and 0.24 states per eV and atom, with root-mean-square velocities of 0.94 and 3.67 × 10⁵ m/s. With one relaxation time, the current's spin polarisation is 56%, in favour of the minority spin.", "The remaining notes are on the crystal's structure and ground state.", "The crystal lies 22 meV per atom above another structure of this formula, one from Alexandria in space group Pmmn.", "The magnetic order is undecided, since the lowest states are too close to rank with confidence."]}, "run_times": {"this_property": ["r²SCAN single point with band energies, 14 runs (12 atoms, 384 k-points, spin-polarised): from 33 s (bands at 160 k-points) to 79 s (bands at 527 k-points) on 16 vCPUs (AMD EPYC), summing to 14 min.", "BoltzTraP2, band interpolation and Boltzmann transport, 5 runs (12 atoms, 18 bands): from 4 s (69 irreducible k-points) to 52 s (2,634 irreducible k-points) on 4 vCPUs (AMD EPYC), summing to 78 s.", "Together these used 3.9 vCPU-hours."]}}